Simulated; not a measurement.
{"formula": "GdMoO4", "space_group": "I4_1/amd", "property": "surface energy and band edges", "of": {"face": "(1 0 0)", "termination": "O, with GdMoO2 at 1.34 Å beneath it as cut"}, "method": {"name": "r²SCAN+U (U = 2.7 eV on Mo) on a slab", "program": "dft", "known_error": "Magnets with a gap are untested, and on ten faces of other crystals ionisation energies were on average 0.8 eV too low in r²SCAN and 0.4 eV off in HSE06, and up to 1.7 and 1.1 too low. No slab in those tests had a U."}, "notes": ["The slab was started in the crystal's magnetic order, and no other was tried at the face.", "The moments are sizes, for each element's outermost atoms, however deep those lie. Each is within a sphere whose radius is about 0.4 of its atom's shortest bond, so a change in that bond at the face changes the value by that alone.", "The cut breaks 8.2 Gd–O (2.33 Å) bonds per nm², for the two new faces together.", "In the slab's middle, the orbitals that have a U started from the crystal's own filling. Near its faces they went on from a thinner slab's, which had started from that too. The free atoms were slightly shaken. The outer ions' other fillings weren't searched, and one may lie lower.", "The slab is bare and stoichiometric. A learned potential (PET-OMat, with Tb for Gd) chose its cut and starting positions, from which r²SCAN+U relaxed it, with its middle held. A reconstruction may have been missed.", "The remaining notes are on the crystal's structure and ground state.", "The gap in r²SCAN+U may be too narrow, but a U on Mo or W can also open a gap in a crystal that is really a metal.", "r²SCAN+U can choose the wrong magnetic order, or give one to a crystal that really has none."], "caution": "Some of these results are doubtful; see the notes after them.", "values": {"surface_energy_J_per_m2": null, "ionisation_energy_eV": 4.85, "electron_affinity_eV": 3.96, "gap_at_face_eV": 0.89, "tensile_surface_stress_averaged_over_directions_N_per_m": 2.1, "outer_atoms_move_out_from_slab_middle_A": {"O": -0.11}, "moment_within_spheres_of_topmost_atoms_μB": {"Gd": 6.85, "Mo": 0.4}, "their_moment_within_spheres_in_the_crystal_μB": {"Gd": 6.87, "Mo": 0.45}}, "structure": {"origin_choice": 2, "cell": {"a": 7.276, "c": 6.691}, "sites": [["Gd", "4a", 0, 0.75, 0.125], ["Mo", "4b", 0, 0.25, 0.375], ["O", "16h", 0, 0.0654, 0.189]], "relaxed_in": "r²SCAN+U (U = 2.7 eV on Mo)", "starting_structure": "a guess, made by putting other elements into another crystal's structure, and relaxing or resizing it with learned potentials", "slab": {"atoms": 72, "thickness_A": 21.8, "surface_cell": {"a": 6.69, "b": 7.28, "gamma": 90.0}}}, "ground_state": {"method": "r²SCAN+U", "program": "dft", "energy_above_hull_meV_per_atom": 116, "magnetic_order": "antiferromagnetic"}, "notes_on_the_results": {"notes": ["Shaken and relaxed in DFT, the crystal would itself distort in this face's cell. That may have lowered the surface energy by up to 0.07 J/m², so it isn't given as a value. The slab's free planes may have distorted too, so its other values are less sure.", "The surface energy isn't converged with thickness, or else the two slabs' spins or orbitals are in different states: a thinner slab gives 0.5 J/m².", "A calculation of the band edges in HSE06 failed."]}, "run_times": {"this_property": ["The learned potential PET-OMat, first guess at the structure, which DFT may not use (24 atoms): 10 s on 4 vCPUs (AMD EPYC).", "The learned potential PET-OMat, screening and relaxations of candidate slabs, 4 runs: from 2.2 min (at most 96 atoms, 1 face) to 7.3 min (at most 200 atoms, 6 faces) on 16 vCPUs, summing to 18 min.", "r²SCAN+U relaxation in a fixed cell, 11 runs (spin-polarised): from 2.5 min (24 atoms, 84 k-points, 8 steps) to 19 min (120 atoms, 12 k-points, cell with vacuum, 10 steps) on 16 vCPUs, summing to 72 min.", "r²SCAN+U single point, 15 runs (spin-polarised): from 15 s (24 atoms, 100 k-points) to 4.4 min (120 atoms, 12 k-points, cell with vacuum) on 16 vCPUs, summing to 23 min.", "r²SCAN+U single point with band energies, 5 runs (spin-polarised): from 9 s (24 atoms, 54 k-points, bands at 1 k-point) to 8.9 min (120 atoms, 12 k-points, bands at 17 k-points, cell with vacuum) on 16 vCPUs, summing to 23 min.", "r²SCAN+U single point with band energies (24 atoms, 3×3×3 k-mesh, bands at 1 k-point, spin-polarised): 15 s on 4 vCPUs (AMD EPYC).", "HSE06 single point with band energies (24 atoms, 3×3×3 k-mesh, bands at 2 k-points, spin-polarised): 35 s on 16 vCPUs (AMD EPYC).", "HSE06 single point, unfinished, 3 runs (48 atoms, spin-polarised, cell with vacuum): from 5.0 h (6 k-points) to 10 h (9 k-points) on 16 vCPUs (AMD EPYC), summing to 20 h.", "HSE06 single point, with its SCF unconverged, 2 runs (48 atoms, 6 k-points, spin-polarised, cell with vacuum): 16 to 23 min each on 16 vCPUs (AMD EPYC).", "HSE06 single point (72 atoms, 6 k-points, spin-polarised, cell with vacuum): 1.9 h on 32 vCPUs (AMD EPYC).", "Together these used 428 vCPU-hours.", "These runs were for 4 cuts of its faces together."]}}